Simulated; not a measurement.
{"layers_of": "F", "formula": "F", "series": "Only the coverage changes.", "face": "Mo₅Si₃(110)", "about": "Part of a network of reactions for the thermal atomic layer deposition of Mo5Si3 on itself. The slab was cut from the crystal at rev-vdW-DF2's lattice (a = 9.661, c = 4.905 Å), and is 6.8 Å thick, with its lowest 39% of atoms held and Si outermost. In rev-vdW-DF2 it had the lowest surface energy of 18 endings of 3 low-index faces that aren't polar, each in its smallest cell, at chemical potentials midway between those of the film's equilibria with its two neighbouring solids. In rev-vdW-DF2's tests of this slab with Cl, CO and an adatom, a finer k-mesh than the energies' moved an energy of adsorption by up to 0.01 eV (0.7%), a wider cell (where the site was the same) by 0.010 eV (0.5%), and more held layers by 0.11 eV (5.8%), where the percentages are of those energies' mean size.", "method": "Plane-wave PAW DFT in our DFT code. rev-vdW-DF2 made the structures and vibrations, from starts that learned potentials proposed, and r²SCAN+rVV10, optB88-vdW and RPBE are single points on those structures. optB88-vdW is close kin to rev-vdW-DF2, so their agreement shows little. RPBE has no dispersion, so it binds large fragments too weakly, to the slab and to each other. A star marks what is adsorbed. Energies are electronic, with no zero-point energy unless they say so. PET-MAD ran with D3 dispersion. The slab is Mo30Si24, with its lowest 21 atoms held, in a cell of 1.01 nm² by 22.5 Å, with a dipole correction. Its k-mesh is 2×2 shifted for structures and 3×3 for energies, which are extrapolated from a Gaussian smearing of 0.2 eV. Each energy had a search for lower electronic states. rev-vdW-DF2's also tested for a magnet, and the other methods have spin only where it found one. Each layer is the lowest that was found with every copy whole and touching the slab, and with no atom of the slab over about 1.8 Å from its site. It has to repeat with the cell, so an order that doesn't fit is missed. Copies may not come within bonding distance, of about 1.25 single bonds, except by metal, Si or B atoms, or as bare P. Nothing here tests a layer against breaking up, or against a compound of the film.", "known_errors": ["Against 9 binding energies of H, O and small molecules on Ru, Rh and Ir, derived from measurements, the mean absolute error was 0.33 eV (29% of the mean size) in rev-vdW-DF2, 0.49 (43%) in r²SCAN+rVV10, 0.33 (29%) in optB88-vdW and 0.29 (25%) in RPBE. In rev-vdW-DF2, all of them were too strong. RPBE's error is mostly that of NH₃ and two alkanes, which it binds too weakly or not at all. In rev-vdW-DF2, 7 differences between them of over 0.2 eV (0.61 on average) were 25% off, and 100% had the right sign. So rev-vdW-DF2 missed our pass mark (0.2 eV and 25%, with differences under 50% off and 85% right in sign). Trends between faces are barely tested. No measured case had a halogen, a precursor or a large ligand, or was on Mo or a compound.", "Against the 7 densest layers seen in vacuum on Ru and Rh, the mean absolute error was 0.10 of a layer (17% of the mean size) in rev-vdW-DF2, 0.14 (23%) in r²SCAN+rVV10, 0.10 (17%) in optB88-vdW and 0.08 (14%) in RPBE. Ours end where one more molecule binds by under 30 kT, partly at assumed temperatures, and Cl's and Br's were 56% and 31% too dense in rev-vdW-DF2, though slow sticking may limit the measured ones. Against 2 measured falls of binding with coverage on Ru, the mean absolute error was 0.18 eV (41% of the mean size) in rev-vdW-DF2, 0.15 (34%) in r²SCAN+rVV10, 0.18 (40%) in optB88-vdW and 0.07 (16%) in RPBE. So rev-vdW-DF2 met our pass mark (20% in the layers, and 0.2 eV and 50% in the falls). No measured case was of a large ligand, or on Mo or a compound.", "For 42 random fragments and faces, a search twice as long from another seed differed by 0.010 eV a copy on average over 216 counts (4% of their mean change with coverage), and 0.24 at worst, where no atom of the slab had moved by over 0.8 Å. Where one had, it was 0.037 eV a copy on average over 69 counts (11% of their mean change with coverage), and 0.23 at worst.", "In 54 random cases with no spin in the narrower cells, VASP's r²SCAN+rVV10 gave the changes in a copy's mean energy with coverage within 0.011 eV of this program's on average (2.4% of their mean size), and 0.05 eV at worst."], "search": "At each count the learned potential PET-MAD began 64 to 112 relaxations, of ordered and random arrangements and of changes to the lowest. Another learned potential also ranked the lowest, with short anneals. DFT relaxed up to 4 of each count, and a lower one may exist.", "reaction": "½ F2(g) → F*", "how_to_read": "A further copy's energy is the mean for those added since the row before. Structures have z from the clean slab's highest atom. Only the last listed copy vibrates, with everything else still, and it needn't be a typical one.", "clean_face_in_rev-vdW-DF2": {"sides_Å": [[10.04, 0.0], [-0.74, 10.01]], "repeats_of_its_smallest_cell": 3, "work_function_eV": 4.92, "highest_atoms_Å": "Mo 1.76 9.10 -2.03; Mo 5.35 5.76 -2.03; Mo 8.95 2.43 -2.03; Mo 5.74 2.58 -2.03; Mo 8.59 9.25 -2.03; Mo 2.15 5.92 -2.03; Si 4.12 0.83 -0.90; Si 6.97 7.51 -0.90; Si 0.53 4.17 -0.90; Mo 3.24 3.49 -1.02; Mo 6.84 0.16 -1.02; Mo -0.35 6.83 -1.02; Mo 1.40 1.51 -1.02; Mo 4.26 8.19 -1.02; Mo 7.85 4.85 -1.02; Si 0.16 9.18 0.00; Si 3.75 5.84 0.00; Si 7.34 2.50 0.00; Si 1.95 7.51 0.00; Si 5.55 4.17 0.00; Si 9.14 0.83 0.00"}, "layers": [{"copies": 1, "per_nm²": 1.0, "each_further_copy_eV": {"rev-vdW-DF2": -3.87, "r²SCAN+rVV10": -4.06, "optB88-vdW": -3.91, "RPBE": -3.63, "range": "0.43 eV, 11% of their mean size (0.19 eV without RPBE)", "signs": "agree"}, "in_rev-vdW-DF2": {"copies_by_their_bonds": {"F to 1 Si": 1}, "bonds_to_the_slab_Å": {"F–Si": "1.64"}, "mean_bader_charge_e": -0.87, "work_function_eV": 5.19, "largest_move_of_a_slab_atom_Å": 0.08, "the_last_copy's_wavenumbers_cm-1": "100 163 601", "structure_Å": "F 1.95 7.51 1.69"}}, {"copies": 4, "per_nm²": 4.0, "each_further_copy_eV": {"rev-vdW-DF2": -3.79, "r²SCAN+rVV10": -3.99, "optB88-vdW": -3.84, "RPBE": -3.53, "range": "0.46 eV, 12% of their mean size (0.20 eV without RPBE)", "signs": "agree"}, "mean_of_all_copies_eV": {"rev-vdW-DF2": -3.81, "r²SCAN+rVV10": -4.01, "optB88-vdW": -3.86, "RPBE": -3.56}, "in_rev-vdW-DF2": {"copies_by_their_bonds": {"F to 1 Si": 3, "F to 2 Mo": 1}, "bonds_to_the_slab_Å": {"F–Mo": "2.12", "F–Si": "1.63"}, "to_the_nearest_other_copy_Å": "3.76 to 4.91", "mean_bader_charge_e": -0.81, "work_function_eV": 5.86, "largest_move_of_a_slab_atom_Å": 0.18, "the_last_copy_is_bonded": "F to 1 Si", "the_last_copy's_wavenumbers_cm-1": "95 163 609", "structure_Å": "F 7.35 2.50 1.75; F 0.15 9.18 1.74; F 8.76 5.85 0.70; F 3.75 5.84 1.72"}}, {"copies": 6, "per_nm²": 6.0, "each_further_copy_eV": {"rev-vdW-DF2": -3.73, "r²SCAN+rVV10": -3.96, "optB88-vdW": -3.79, "RPBE": -3.41, "range": "0.55 eV, 15% of their mean size (0.23 eV without RPBE)", "signs": "agree"}, "mean_of_all_copies_eV": {"rev-vdW-DF2": -3.78, "r²SCAN+rVV10": -3.99, "optB88-vdW": -3.84, "RPBE": -3.51}, "in_rev-vdW-DF2": {"copies_by_their_bonds": {"F to 1 Si": 4, "F to 2 Mo": 2}, "bonds_to_the_slab_Å": {"F–Mo": "2.12 to 2.13", "F–Si": "1.62"}, "to_the_nearest_other_copy_Å": "2.65 to 3.74", "mean_bader_charge_e": -0.79, "work_function_eV": 6.14, "largest_move_of_a_slab_atom_Å": 0.26, "the_last_copy_is_bonded": "F to 2 Mo", "the_last_copy's_wavenumbers_cm-1": "145 234 424", "structure_Å": "F 9.10 0.95 1.72; F 5.59 4.07 1.73; F 8.57 6.02 0.64; F 0.26 9.15 1.73; F 3.63 5.87 1.72; F 2.36 2.47 0.69"}}, {"copies": 8, "per_nm²": 8.0, "each_further_copy_eV": {"rev-vdW-DF2": -3.57, "r²SCAN+rVV10": -3.8, "optB88-vdW": -3.62, "RPBE": -3.22, "range": "0.58 eV, 16% of their mean size (0.23 eV without RPBE)", "signs": "agree"}, "mean_of_all_copies_eV": {"rev-vdW-DF2": -3.73, "r²SCAN+rVV10": -3.94, "optB88-vdW": -3.78, "RPBE": -3.44}, "in_rev-vdW-DF2": {"copies_by_their_bonds": {"F to 1 Si": 6, "F to 2 Mo": 2}, "bonds_to_the_slab_Å": {"F–Mo": "2.11 to 2.13", "F–Si": "1.61 to 1.64"}, "to_the_nearest_other_copy_Å": "2.53 to 2.71", "mean_bader_charge_e": -0.79, "work_function_eV": 6.47, "largest_move_of_a_slab_atom_Å": 0.24, "the_last_copy_is_bonded": "F to 1 Si", "the_last_copy's_wavenumbers_cm-1": "104 194 628", "structure_Å": "F -0.19 9.15 1.69; F 8.88 5.74 0.64; F 3.65 5.78 1.67; F 4.97 9.37 0.60; F 5.55 4.11 1.67; F 6.97 7.55 0.79; F 2.02 7.77 1.70; F 7.58 2.48 1.73"}}, {"copies": 10, "per_nm²": 9.9, "each_further_copy_eV": {"rev-vdW-DF2": -3.56, "r²SCAN+rVV10": -3.8, "optB88-vdW": -3.63, "RPBE": -3.24, "range": "0.56 eV, 16% of their mean size (0.24 eV without RPBE)", "signs": "agree"}, "mean_of_all_copies_eV": {"rev-vdW-DF2": -3.7, "r²SCAN+rVV10": -3.92, "optB88-vdW": -3.75, "RPBE": -3.4}, "in_rev-vdW-DF2": {"copies_by_their_bonds": {"F to 1 Si": 7, "F to 2 Mo": 3}, "bonds_to_the_slab_Å": {"F–Mo": "2.12 to 2.14", "F–Si": "1.61 to 1.63"}, "to_the_nearest_other_copy_Å": "2.55 to 3.49", "mean_bader_charge_e": -0.77, "work_function_eV": 6.77, "largest_move_of_a_slab_atom_Å": 0.21, "the_last_copy_is_bonded": "F to 1 Si", "the_last_copy's_wavenumbers_cm-1": "150 216 613", "structure_Å": "F -0.19 9.00 1.67; F 8.86 5.76 0.63; F 9.28 1.17 1.66; F 5.06 9.29 0.63; F 2.12 7.88 1.69; F 6.98 2.31 1.69; F 3.43 5.68 1.66; F 5.70 4.53 1.67; F 2.31 2.51 0.68; F 6.99 7.49 0.77"}}, {"copies": 12, "per_nm²": 11.9, "each_further_copy_eV": {"rev-vdW-DF2": -3.46, "r²SCAN+rVV10": -3.72, "optB88-vdW": -3.54, "RPBE": -3.02, "range": "0.70 eV, 20% of their mean size (0.26 eV without RPBE)", "signs": "agree"}, "mean_of_all_copies_eV": {"rev-vdW-DF2": -3.66, "r²SCAN+rVV10": -3.88, "optB88-vdW": -3.72, "RPBE": -3.34}, "in_rev-vdW-DF2": {"copies_by_their_bonds": {"F to 1 Si": 8, "F to 2 Mo": 3, "F to 1 Mo and 1 Si": 1}, "bonds_to_the_slab_Å": {"F–Mo": "2.09 to 2.32", "F–Si": "1.59 to 1.70"}, "to_the_nearest_other_copy_Å": "2.51 to 2.58", "mean_bader_charge_e": -0.78, "work_function_eV": 6.85, "largest_move_of_a_slab_atom_Å": 0.73, "the_last_copy_is_bonded": "F to 1 Si", "the_last_copy's_wavenumbers_cm-1": "137 239 645", "structure_Å": "F 7.10 7.53 0.74; F 8.94 5.74 0.64; F 3.09 4.98 0.86; F 2.19 2.51 0.65; F 4.07 0.85 0.76; F 5.21 9.20 0.54; F 9.03 0.52 1.69; F 2.01 7.25 1.65; F 0.47 9.31 1.65; F 4.78 6.53 1.89; F 7.54 2.59 1.71; F 5.31 3.94 1.60"}}, {"copies": 16, "per_nm²": 15.9, "mean_of_all_copies_eV": {"rev-vdW-DF2": -3.54, "r²SCAN+rVV10": -3.76, "optB88-vdW": -3.61, "RPBE": -3.19}, "in_rev-vdW-DF2": {"copies_by_their_bonds": {"F to 1 Si": 11, "F to 2 Mo": 3, "F to 1 Mo and 1 Si": 2}, "bonds_to_the_slab_Å": {"F–Mo": "2.05 to 2.32", "F–Si": "1.59 to 1.69"}, "to_the_nearest_other_copy_Å": "2.39 to 2.64", "mean_bader_charge_e": -0.79, "work_function_eV": 7.07, "largest_move_of_a_slab_atom_Å": 1.84, "the_last_copy_is_bonded": "F to 1 Si", "the_last_copy's_wavenumbers_cm-1": "133 204 635", "structure_Å": "F 6.99 7.48 0.72; F 8.65 5.75 0.54; F 1.97 5.40 1.83; F 2.48 2.61 0.59; F 4.06 0.77 0.74; F 5.13 9.05 0.54; F 2.25 7.83 1.64; F 0.37 4.02 0.67; F 10.35 1.50 0.93; F 0.05 6.81 2.59; F 7.71 10.09 1.57; F 0.30 9.33 1.59; F 4.34 6.30 1.49; F 6.54 1.61 0.81; F 8.25 3.02 1.90; F 5.55 3.96 1.64"}}, {"copies": 17, "per_nm²": 16.9, "mean_of_all_copies_eV": {"rev-vdW-DF2": -3.5, "r²SCAN+rVV10": -3.72, "optB88-vdW": -3.57, "RPBE": -3.14}, "in_rev-vdW-DF2": {"copies_by_their_bonds": {"F to 1 Si": 10, "F to 2 Mo": 3, "F to 2 Si": 2, "F to 1 Mo and 1 Si": 2}, "bonds_to_the_slab_Å": {"F–Mo": "2.04 to 2.30", "F–Si": "1.58 to 1.88"}, "to_the_nearest_other_copy_Å": "2.37 to 2.49", "mean_bader_charge_e": -0.8, "work_function_eV": 6.76, "largest_move_of_a_slab_atom_Å": 1.62, "the_last_copy_is_bonded": "F to 2 Si", "the_last_copy's_wavenumbers_cm-1": "285 342 432", "structure_Å": "F 9.30 2.01 1.40; F 6.92 2.27 1.74; F 6.96 7.48 0.70; F 9.33 7.73 2.45; F 4.01 0.73 0.72; F 8.52 4.10 2.49; F 0.56 9.73 1.43; F 4.79 3.20 0.68; F 4.33 7.11 0.97; F 8.76 5.87 0.47; F 2.17 2.44 0.54; F 0.56 4.26 0.67; F 5.90 5.07 1.86; F 2.00 7.64 1.61; F 3.12 5.05 1.54; F 5.31 9.40 0.57; F 8.21 9.67 1.39"}}, {"copies": 18, "per_nm²": 17.9, "mean_of_all_copies_eV": {"rev-vdW-DF2": -3.43, "r²SCAN+rVV10": -3.66, "optB88-vdW": -3.5, "RPBE": -3.06}, "in_rev-vdW-DF2": {"copies_by_their_bonds": {"F to 1 Si": 11, "F to 2 Mo": 3, "F to 1 Mo and 1 Si": 2, "F to 2 Si": 2}, "bonds_to_the_slab_Å": {"F–Mo": "2.05 to 2.32", "F–Si": "1.58 to 2.05"}, "to_the_nearest_other_copy_Å": "2.32 to 2.51", "mean_bader_charge_e": -0.8, "work_function_eV": 6.8, "largest_move_of_a_slab_atom_Å": 1.8, "the_last_copy_is_bonded": "F to 1 Si", "the_last_copy's_wavenumbers_cm-1": "201 304 628", "structure_Å": "F 4.24 6.61 1.58; F 4.01 0.79 0.64; F 5.14 9.10 0.62; F 0.82 9.63 1.42; F 3.31 4.46 1.00; F 2.20 2.32 0.55; F 6.87 7.43 0.63; F 5.56 1.44 2.57; F 0.40 4.12 0.73; F 8.78 5.92 0.49; F 6.30 5.14 1.86; F -0.31 1.43 0.99; F 9.30 -1.09 1.65; F 5.33 3.13 0.80; F 7.78 0.56 2.25; F 1.43 6.51 1.92; F 2.75 8.29 0.74; F 7.56 2.90 1.71"}}], "denser_layers": "With 19 copies DFT's relaxations left no such layer: one of the slab's atoms left its site (3 starts). So the last row is where the search ended, and a real layer may saturate before or after it.", "lower_structures": ["In rev-vdW-DF2, with 16 in the cell, a start in which one of the slab's atoms left its site ended 0.15 eV a cell lower, so that layer is at best metastable.", "In rev-vdW-DF2, with 18 in the cell, a start in which one of the slab's atoms left its site ended 0.78 eV a cell lower, so that layer is at best metastable."], "whether_the_methods_agree_on_further_copies": {"margin_eV": 0.05, "on_each_member's_sign": {"agree": 6, "disagree": 0}, "on_each_pair's_order": {"agree": 13, "disagree": 0, "too_close_to_tell": 2}}, "doubts": ["Some of these results are doubtful; see the notes after them."], "notes_on_the_results": {"doubts": ["With 16, 17, 18 in the cell, atoms of the slab move by up to 1.8 Å, which the listed structures don't show. So those energies include a lifting of atoms or a rebuilding of the face, which wasn't searched for itself. They can lie several eV a cell above the lowest, so no further copy's energy is listed between such a row and the next."]}, "run_times": ["a search for a fragment's layers with the learned potential PET-MAD (75 atoms): 3,148 s on 16 vCPUs (AMD EPYC).", "anneals by molecular dynamics, and relaxations with a learned potential, and not DFT, 10 runs (55 to 73 atoms): 90 to 130 s each on one shared H100.", "relaxations with a learned potential, and not DFT, 10 runs (55 to 73 atoms): 1 to 4 s each on one shared H100.", "rev-vdW-DF2 relaxation of a slab in our DFT code, 39 runs (54 to 73 atoms): 20 to 390 s each on 16 vCPUs (AMD EPYC, Intel Xeon).", "rev-vdW-DF2 single point on a slab in our DFT code, with a search for lower electronic states, 11 runs (54 to 72 atoms): 14 to 492 s each on 16 vCPUs (AMD EPYC, Intel Xeon).", "r²SCAN+rVV10 single point on a slab in our DFT code, with a search for lower electronic states, 10 runs (54 to 72 atoms): 77 to 277 s each on 16 vCPUs (AMD EPYC, Intel Xeon).", "optB88-vdW single point on a slab in our DFT code, with a search for lower electronic states, 10 runs (54 to 72 atoms): 19 to 101 s each on 16 vCPUs (AMD EPYC, Intel Xeon).", "RPBE single point on a slab in our DFT code, with a search for lower electronic states, 10 runs (54 to 72 atoms): 16 to 78 s each on 16 vCPUs (AMD EPYC, Intel Xeon).", "rev-vdW-DF2 force constants of an adsorbate by finite differences in our DFT code, 9 runs (55 to 72 atoms): 50 to 180 s each on 16 vCPUs (AMD EPYC, Intel Xeon)."]}